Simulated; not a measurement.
{"material": "amorphous Zr₀.₇Al₀.₃O₁.₁₃N₀.₄₈ on 4H-SiC", "family": "amorphous insulators on GaN and silicon carbide", "design": {"channel": "4H-SiC", "host": "Zr", "guest": "Al", "share": 0.3, "nitrogen": 0.3}, "what": "one periodic stack of amorphous Zr₀.₇Al₀.₃O₁.₁₃N₀.₄₈ and 4H-SiC(0001), with two interfaces", "formula": "Al12Zr28C120H24N22O53Si120", "method": "Quenched from the melt with the learned potential PET-MAD, and partly relaxed in r²SCAN with the channel's inner planes held. The barriers use this stack's line-up, HSE06 edges for the channel, and dielectric-dependent PBE0 edges for the vibrating glass. The channel is two mirrored halves, whose backs are capped with hydrogen and face each other across a gap.", "check_against_measurements": {"summary": "Barriers for holes were compared with 18 photoemission values from three groups, mostly of simple oxides on GaN. A change of insulator within one group's values was 0.63 eV off, against 1.03 eV for predicting no change, but among the metal oxides alone it was hardly better than predicting no change. Barriers for electrons failed the same check (1.6 eV off, no better than no change), and oxynitrides, the interface's own dipole and the other properties are unchecked.", "properties": {"barrier for holes": {"bar": "missed, with an error in a change of 0.63 eV, where 0.5 was allowed and predicting no change gives 1.03", "least_change_taken_as_resolved": "0.65 eV"}}, "failed": {"barrier for electrons": "an error in a change of 1.63 eV, against a bar of 0.50 and 1.60 for predicting no change"}}, "known_limit": "Against 12 measured cases on GaN and SiC, ten of this method's conduction edges were within about 0.8 eV, as often high as low. MgO's was about 3 eV too low, and that of an oxide of Al and Ti 1.5 eV too high. So a change in the barrier for electrons between insulators was no better than predicting none.", "caveats": ["By our own rule, a cell is partly crystallised if its cations' strongest Bragg peak is over half a perfect crystal's. Glassy ones have 0.15 to 0.4 of it, and some lie between.", "The hybrid's gaps of these glasses can miss those of real films by about 2 eV either way. Silica's is 9.9 eV against a measured 8.9 (Afanas'ev and Stesmans, 2000), and MgO's barriers on GaN are 2.3 eV for holes and 0.1 for electrons, against a measured 1.2 and 2.8 (Supardan and colleagues, 2019)."], "quench_ps": 13.8, "partly_crystallised": false, "strongest_bragg_peak_of_the_cations": 0.408, "barriers_ev": {"electrons": 0.217, "holes": 0.84}, "r2scan_gap_at_one_k_point_ev": 2.186, "largest_force_left_ev_angstrom": 0.052, "structure_from_learned_potential": {"lattice_angstrom": [[9.228, 5.328, 0.0], [-9.228, 5.328, 0.0], [0.0, 0.0, 45.313]], "sites_fractional": [["Si", 0.9988, 0.5064, 0.6081], ["Si", 0.163, 0.8337, 0.6048], ["Si", 0.9958, 0.0008, 0.6037], ["Si", 0.171, 0.3368, 0.6075], ["Si", 0.3323, 0.6683, 0.6028], ["Si", 0.3304, 0.1649, 0.6062], ["Si", 0.5006, 0.4986, 0.6055], ["Si", 0.6609, 0.8312, 0.6032], ["Si", 0.4997, 0.0005, 0.6049], ["Si", 0.6655, 0.3316, 0.6044], ["Si", 0.8313, 0.6674, 0.6041], ["Si", 0.8285, 0.1657, 0.6059], ["C", 0.164, 0.6676, 0.5912], ["C", 0.331, 0.9995, 0.5915], ["C", 0.1655, 0.1681, 0.5918], ["C", 0.3352, 0.5008, 0.5916], ["C", 0.4972, 0.8342, 0.5898], ["C", 0.4981, 0.3324, 0.5915], ["C", 0.6637, 0.6645, 0.591], ["C", 0.8296, 0.0, 0.5906], ["C", 0.6651, 0.1665, 0.5906], ["C", 0.8321, 0.5001, 0.5916], ["C", 0.9983, 0.8346, 0.5907], ["C", 0.0007, 0.3363, 0.5937], ["Si", 0.1656, 0.6665, 0.5494], ["Si", 0.3328, 1.0, 0.5496], ["Si", 0.1665, 0.1673, 0.5497], ["Si", 0.3336, 0.4995, 0.5494], ["Si", 0.4995, 0.8338, 0.5487], ["Si", 0.4995, 0.3332, 0.5495], ["Si", 0.6657, 0.6656, 0.5491], ["Si", 0.8328, 0.0006, 0.5491], ["Si", 0.6666, 0.1667, 0.5492], ["Si", 0.8335, 0.4996, 0.5496], ["Si", 0.0, 0.8337, 0.549], ["Si", 0.0003, 0.3342, 0.5506], ["C", 0.1667, 0.5, 0.5354], ["C", 0.3333, 0.8333, 0.5354], ["C", 0.1667, 1.0, 0.5354], ["C", 0.3333, 0.3333, 0.5354], ["C", 0.5, 0.6667, 0.5354], ["C", 0.5, 0.1667, 0.5354], ["C", 0.6667, 0.5, 0.5354], ["C", 0.8333, 0.8333, 0.5354], ["C", 0.6667, 1.0, 0.5354], ["C", 0.8333, 0.3333, 0.5354], ["C", 0.0, 0.6667, 0.5354], ["C", 0.0, 0.1667, 0.5354], ["Si", 0.1667, 0.5, 0.4936], ["Si", 0.3333, 0.8333, 0.4936], ["Si", 0.1667, 1.0, 0.4936], ["Si", 0.3333, 0.3333, 0.4936], ["Si", 0.5, 0.6667, 0.4936], ["Si", 0.5, 0.1667, 0.4936], ["Si", 0.6667, 0.5, 0.4936], ["Si", 0.8333, 0.8333, 0.4936], ["Si", 0.6667, 1.0, 0.4936], ["Si", 0.8333, 0.3333, 0.4936], ["Si", 0.0, 0.6667, 0.4936], ["Si", 0.0, 0.1667, 0.4936], ["C", 0.1667, 0.6667, 0.4797], ["C", 0.3333, 0.0, 0.4797], ["C", 0.1667, 0.1667, 0.4797], ["C", 0.3333, 0.5, 0.4797], ["C", 0.5, 0.8333, 0.4797], ["C", 0.5, 0.3333, 0.4797], ["C", 0.6667, 0.6667, 0.4797], ["C", 0.8333, 0.0, 0.4797], ["C", 0.6667, 0.1667, 0.4797], ["C", 0.8333, 0.5, 0.4797], ["C", 0.0, 0.8333, 0.4797], ["C", 0.0, 0.3333, 0.4797], ["Si", 0.1667, 0.6667, 0.4381], ["Si", 0.3333, 0.0, 0.4381], ["Si", 0.1667, 0.1667, 0.4381], ["Si", 0.3333, 0.5, 0.4381], ["Si", 0.5, 0.8333, 0.4381], ["Si", 0.5, 0.3333, 0.4381], ["Si", 0.6667, 0.6667, 0.4381], ["Si", 0.8333, 0.0, 0.4381], ["Si", 0.6667, 0.1667, 0.4381], ["Si", 0.8333, 0.5, 0.4381], ["Si", 0.0, 0.8333, 0.4381], ["Si", 0.0, 0.3333, 0.4381], ["C", 1.0, 0.5, 0.4243], ["C", 0.1667, 0.8333, 0.4243], ["C", 0.0, 0.0, 0.4243], ["C", 0.1667, 0.3333, 0.4243], ["C", 0.3333, 0.6667, 0.4243], ["C", 0.3333, 0.1667, 0.4243], ["C", 0.5, 0.5, 0.4243], ["C", 0.6667, 0.8333, 0.4243], ["C", 0.5, 1.0, 0.4243], ["C", 0.6667, 0.3333, 0.4243], ["C", 0.8333, 0.6667, 0.4243], ["C", 0.8333, 0.1667, 0.4243], ["Si", 1.0, 0.5, 0.3825], ["Si", 0.1667, 0.8333, 0.3825], ["Si", 0.0, 0.0, 0.3825], ["Si", 0.1667, 0.3333, 0.3825], ["Si", 0.3333, 0.6667, 0.3825], ["Si", 0.3333, 0.1667, 0.3825], ["Si", 0.5, 0.5, 0.3825], ["Si", 0.6667, 0.8333, 0.3825], ["Si", 0.5, 1.0, 0.3825], ["Si", 0.6667, 0.3333, 0.3825], ["Si", 0.8333, 0.6667, 0.3825], ["Si", 0.8333, 0.1667, 0.3825], ["C", 0.1667, 0.6667, 0.3686], ["C", 0.3333, 0.0, 0.3686], ["C", 0.1667, 0.1667, 0.3686], ["C", 0.3333, 0.5, 0.3686], ["C", 0.5, 0.8333, 0.3686], ["C", 0.5, 0.3333, 0.3686], ["C", 0.6667, 0.6667, 0.3686], ["C", 0.8333, 0.0, 0.3686], ["C", 0.6667, 0.1667, 0.3686], ["C", 0.8333, 0.5, 0.3686], ["C", 0.0, 0.8333, 0.3686], ["C", 0.0, 0.3333, 0.3686], ["H", 0.1667, 0.6667, 0.345], ["H", 0.3333, 0.0, 0.345], ["H", 0.1667, 0.1667, 0.345], ["H", 0.3333, 0.5, 0.345], ["H", 0.5, 0.8333, 0.345], ["H", 0.5, 0.3333, 0.345], ["H", 0.6667, 0.6667, 0.345], ["H", 0.8333, 0.0, 0.345], ["H", 0.6667, 0.1667, 0.345], ["H", 0.8333, 0.5, 0.345], ["H", 0.0, 0.8333, 0.345], ["H", 0.0, 0.3333, 0.345], ["Si", 0.0051, 0.5057, 0.9989], ["Si", 0.1713, 0.8358, 0.9984], ["Si", 0.0026, 0.0043, 0.0076], ["Si", 0.1681, 0.3389, 0.9998], ["Si", 0.3427, 0.6766, 0.0011], ["Si", 0.3378, 0.1722, 0.9987], ["Si", 0.5011, 0.5052, 0.9993], ["Si", 0.6695, 0.84, 0.0004], ["Si", 0.5065, 0.0081, 0.9994], ["Si", 0.6685, 0.3394, 0.9985], ["Si", 0.8317, 0.6702, 0.9997], ["Si", 0.8373, 0.1775, 0.9985], ["C", 0.1711, 0.6716, 0.0139], ["C", 0.3362, 0.0048, 0.0126], ["C", 0.1709, 0.1714, 0.0135], ["C", 0.3348, 0.5043, 0.0138], ["C", 0.506, 0.8426, 0.0148], ["C", 0.5019, 0.3373, 0.0133], ["C", 0.6675, 0.672, 0.0141], ["C", 0.8373, 0.0082, 0.0134], ["C", 0.6705, 0.1739, 0.0134], ["C", 0.8357, 0.5046, 0.0129], ["C", 0.0028, 0.8363, 0.013], ["C", 0.0028, 0.3381, 0.0137], ["Si", 0.1675, 0.6673, 0.0553], ["Si", 0.3344, 0.0008, 0.0549], ["Si", 0.1683, 0.1681, 0.0562], ["Si", 0.3334, 0.501, 0.0554], ["Si", 0.5006, 0.8348, 0.0558], ["Si", 0.5008, 0.3338, 0.0551], ["Si", 0.666, 0.6668, 0.0554], ["Si", 0.8333, 0.0016, 0.0561], ["Si", 0.6673, 0.1684, 0.0551], ["Si", 0.8331, 0.5001, 0.0549], ["Si", 0.0005, 0.8328, 0.056], ["Si", 0.0003, 0.3347, 0.0552], ["C", 0.1667, 0.5, 0.0693], ["C", 0.3333, 0.8333, 0.0693], ["C", 0.1667, 1.0, 0.0693], ["C", 0.3333, 0.3333, 0.0693], ["C", 0.5, 0.6667, 0.0693], ["C", 0.5, 0.1667, 0.0693], ["C", 0.6667, 0.5, 0.0693], ["C", 0.8333, 0.8333, 0.0693], ["C", 0.6667, 1.0, 0.0693], ["C", 0.8333, 0.3333, 0.0693], ["C", 0.0, 0.6667, 0.0693], ["C", 0.0, 0.1667, 0.0693], ["Si", 0.1667, 0.5, 0.1111], ["Si", 0.3333, 0.8333, 0.1111], ["Si", 0.1667, 1.0, 0.1111], ["Si", 0.3333, 0.3333, 0.1111], ["Si", 0.5, 0.6667, 0.1111], ["Si", 0.5, 0.1667, 0.1111], ["Si", 0.6667, 0.5, 0.1111], ["Si", 0.8333, 0.8333, 0.1111], ["Si", 0.6667, 1.0, 0.1111], ["Si", 0.8333, 0.3333, 0.1111], ["Si", 0.0, 0.6667, 0.1111], ["Si", 0.0, 0.1667, 0.1111], ["C", 0.1667, 0.6667, 0.125], ["C", 0.3333, 0.0, 0.125], ["C", 0.1667, 0.1667, 0.125], ["C", 0.3333, 0.5, 0.125], ["C", 0.5, 0.8333, 0.125], ["C", 0.5, 0.3333, 0.125], ["C", 0.6667, 0.6667, 0.125], ["C", 0.8333, 0.0, 0.125], ["C", 0.6667, 0.1667, 0.125], ["C", 0.8333, 0.5, 0.125], ["C", 0.0, 0.8333, 0.125], ["C", 0.0, 0.3333, 0.125], ["Si", 0.1667, 0.6667, 0.1667], ["Si", 0.3333, 0.0, 0.1667], ["Si", 0.1667, 0.1667, 0.1667], ["Si", 0.3333, 0.5, 0.1667], ["Si", 0.5, 0.8333, 0.1667], ["Si", 0.5, 0.3333, 0.1667], ["Si", 0.6667, 0.6667, 0.1667], ["Si", 0.8333, 0.0, 0.1667], ["Si", 0.6667, 0.1667, 0.1667], ["Si", 0.8333, 0.5, 0.1667], ["Si", 0.0, 0.8333, 0.1667], ["Si", 0.0, 0.3333, 0.1667], ["C", 1.0, 0.5, 0.1805], ["C", 0.1667, 0.8333, 0.1805], ["C", 0.0, 0.0, 0.1805], ["C", 0.1667, 0.3333, 0.1805], ["C", 0.3333, 0.6667, 0.1805], ["C", 0.3333, 0.1667, 0.1805], ["C", 0.5, 0.5, 0.1805], ["C", 0.6667, 0.8333, 0.1805], ["C", 0.5, 1.0, 0.1805], ["C", 0.6667, 0.3333, 0.1805], ["C", 0.8333, 0.6667, 0.1805], ["C", 0.8333, 0.1667, 0.1805], ["Si", 1.0, 0.5, 0.2223], ["Si", 0.1667, 0.8333, 0.2223], ["Si", 0.0, 0.0, 0.2223], ["Si", 0.1667, 0.3333, 0.2223], ["Si", 0.3333, 0.6667, 0.2223], ["Si", 0.3333, 0.1667, 0.2223], ["Si", 0.5, 0.5, 0.2223], ["Si", 0.6667, 0.8333, 0.2223], ["Si", 0.5, 1.0, 0.2223], ["Si", 0.6667, 0.3333, 0.2223], ["Si", 0.8333, 0.6667, 0.2223], ["Si", 0.8333, 0.1667, 0.2223], ["C", 0.1667, 0.6667, 0.2362], ["C", 0.3333, 0.0, 0.2362], ["C", 0.1667, 0.1667, 0.2362], ["C", 0.3333, 0.5, 0.2362], ["C", 0.5, 0.8333, 0.2362], ["C", 0.5, 0.3333, 0.2362], ["C", 0.6667, 0.6667, 0.2362], ["C", 0.8333, 0.0, 0.2362], ["C", 0.6667, 0.1667, 0.2362], ["C", 0.8333, 0.5, 0.2362], ["C", 0.0, 0.8333, 0.2362], ["C", 0.0, 0.3333, 0.2362], ["H", 0.1667, 0.6667, 0.2598], ["H", 0.3333, 0.0, 0.2598], ["H", 0.1667, 0.1667, 0.2598], ["H", 0.3333, 0.5, 0.2598], ["H", 0.5, 0.8333, 0.2598], ["H", 0.5, 0.3333, 0.2598], ["H", 0.6667, 0.6667, 0.2598], ["H", 0.8333, 0.0, 0.2598], ["H", 0.6667, 0.1667, 0.2598], ["H", 0.8333, 0.5, 0.2598], ["H", 0.0, 0.8333, 0.2598], ["H", 0.0, 0.3333, 0.2598], ["Zr", 0.2551, 0.8749, 0.8827], ["Zr", 0.152, 0.4597, 0.8799], ["O", 0.6505, 0.322, 0.6409], ["O", 0.9669, 0.1519, 0.8081], ["Zr", 0.1901, 0.666, 0.9394], ["O", 0.5003, 0.486, 0.6443], ["O", 0.8965, 0.5582, 0.8507], ["O", 0.5396, 0.556, 0.7809], ["Zr", 0.8577, 0.3475, 0.9337], ["Zr", 0.3572, 0.5405, 0.6694], ["Zr", 0.4088, 0.2888, 0.8674], ["O", 0.7916, 0.746, 0.8703], ["Zr", 0.8295, 0.136, 0.7294], ["Al", 0.7749, 0.4202, 0.8276], ["Zr", 0.4983, 0.879, 0.7274], ["N", 0.1325, 0.6452, 0.8942], ["N", 0.2801, 0.2182, 0.7083], ["N", 0.3299, 0.6636, 0.7515], ["Zr", 0.6378, 0.1522, 0.6745], ["O", 0.482, 0.4594, 0.8348], ["O", 0.785, 0.553, 0.8026], ["O", 0.3022, 0.1671, 0.8281], ["O", 0.55, 0.2794, 0.6934], ["O", 0.1981, 0.7841, 0.8018], ["Al", 0.0126, 0.9101, 0.7321], ["O", 0.83, 0.5275, 0.913], ["N", 0.0124, 0.5048, 0.9614], ["N", 0.7389, 0.7765, 0.8106], ["O", 0.0597, 0.6172, 0.7123], ["N", 0.3961, 0.1041, 0.8889], ["O", 0.5008, 0.3677, 0.9121], ["O", 0.8289, 0.3197, 0.8049], ["Zr", 0.0362, 0.3477, 0.7982], ["O", 0.7008, 0.248, 0.747], ["O", 0.6334, 0.0385, 0.827], ["N", 0.373, 0.7215, 0.6938], ["N", 0.8167, 0.1612, 0.6439], ["N", 0.4983, 0.5021, 0.962], ["N", 0.4511, 0.1967, 0.7756], ["Zr", 0.8602, 0.4397, 0.7275], ["O", 0.1879, 0.442, 0.7019], ["Zr", 0.4073, 0.1507, 0.7286], ["Al", 0.5016, 0.3238, 0.6587], ["Al", 0.7352, 0.6535, 0.7804], ["N", 0.9821, 0.0646, 0.7453], ["N", 0.7009, 0.0012, 0.7637], ["O", 0.4289, 0.9429, 0.7703], ["Zr", 0.157, 0.1079, 0.6716], ["N", 0.501, 0.9983, 0.6427], ["O", 0.3356, 0.6726, 0.6393], ["Zr", 0.592, 0.1045, 0.8712], ["Zr", 0.6736, 0.5661, 0.9334], ["O", 0.5309, 0.7188, 0.8554], ["O", 0.7911, 0.5565, 0.7024], ["Zr", 0.3275, 0.3937, 0.9337], ["O", 0.6094, 0.7033, 0.9162], ["N", 0.262, 0.3681, 0.7703], ["O", 0.9942, 0.3522, 0.7506], ["O", 0.5229, 0.578, 0.7208], ["Zr", 0.1495, 0.2671, 0.732], ["Zr", 0.9616, 0.6767, 0.6716], ["Al", 0.6682, 0.7958, 0.8821], ["Zr", 0.5526, 0.8653, 0.9324], ["O", 0.0321, 0.9214, 0.8058], ["N", 0.8384, 0.7548, 0.749], ["O", 0.0532, 0.8212, 0.8708], ["O", 0.785, 0.7979, 0.6903], ["O", 0.8378, 0.6744, 0.6399], ["N", 0.6454, 0.9535, 0.8915], ["O", 0.9687, 0.3343, 0.8988], ["Zr", 0.3359, 0.8564, 0.6666], ["O", 0.1677, 0.8227, 0.9629], ["O", 0.34, 0.1774, 0.9621], ["N", 0.8436, 0.305, 0.6973], ["N", 0.1893, 0.3526, 0.646], ["N", 0.4237, 0.9945, 0.7042], ["O", 0.8372, 0.1922, 0.9629], ["Zr", 0.2379, 0.982, 0.7924], ["O", 0.987, 0.0001, 0.6403], ["O", 0.6209, 0.2924, 0.8483], ["O", 0.4427, 0.7298, 0.8075], ["O", 0.663, 0.207, 0.9112], ["Al", 0.9571, 0.6298, 0.8857], ["N", 0.9975, 0.5223, 0.6466], ["Zr", 0.4789, 0.159, 0.9328], ["O", 0.9904, 0.1501, 0.6905], ["Al", 0.4145, 0.5488, 0.7534], ["O", 0.3654, 0.7004, 0.9652], ["O", 0.1905, 0.9763, 0.7497], ["O", 0.2841, 0.5431, 0.9179], ["Al", 0.5452, 0.6421, 0.8209], ["O", 0.0688, 0.9001, 0.694], ["Al", 0.7162, 0.6644, 0.7166], ["Zr", 0.7985, 0.9572, 0.6673], ["O", 0.3969, 0.9034, 0.8527], ["O", 0.1552, 0.827, 0.642], ["Al", 0.3295, 0.7592, 0.7842], ["O", 0.1725, 0.3248, 0.9642], ["N", 0.6785, 0.9981, 0.6991], ["O", 0.665, 0.3392, 0.9615], ["O", 0.8218, 0.6752, 0.9643], ["Al", 0.5148, 0.855, 0.8368], ["Zr", 0.8654, 0.9676, 0.7849], ["Zr", 0.8996, 0.7512, 0.8345], ["O", 0.2598, 0.3292, 0.8859], ["Al", 0.2167, 0.6082, 0.7184], ["O", 0.366, 0.8734, 0.9196], ["Zr", 0.9933, 0.3363, 0.664], ["Zr", 0.6278, 0.1263, 0.7851], ["N", 0.3323, 0.1697, 0.6443], ["Zr", 0.3962, 0.3285, 0.7973], ["O", 0.6517, 0.823, 0.6388], ["O", 0.5179, 0.0213, 0.9628], ["O", 0.6775, 0.8654, 0.9653], ["O", 0.1377, 0.452, 0.8346]]}, "structure_after_r2scan": {"lattice_angstrom": [[9.228, 5.328, 0.0], [-9.228, 5.328, 0.0], [0.0, 0.0, 45.313]], "sites_fractional": [["Si", 0.9974, 0.5022, 0.6077], ["Si", 0.1622, 0.8302, 0.6047], ["Si", 0.9943, 0.9972, 0.6037], ["Si", 0.1694, 0.334, 0.6071], ["Si", 0.3318, 0.6652, 0.6026], ["Si", 0.3284, 0.1615, 0.6061], ["Si", 0.5, 0.4955, 0.6053], ["Si", 0.66, 0.8281, 0.6032], ["Si", 0.4982, 0.9971, 0.6048], ["Si", 0.6639, 0.3284, 0.6044], ["Si", 0.8304, 0.6643, 0.6042], ["Si", 0.8265, 0.1615, 0.6059], ["C", 0.1635, 0.6647, 0.5911], ["C", 0.3298, 0.9967, 0.5915], ["C", 0.1638, 0.165, 0.5917], ["C", 0.3347, 0.4983, 0.5914], ["C", 0.4967, 0.8314, 0.5896], ["C", 0.4969, 0.3295, 0.5914], ["C", 0.6633, 0.662, 0.591], ["C", 0.8287, 0.9969, 0.5905], ["C", 0.664, 0.164, 0.5906], ["C", 0.8306, 0.4972, 0.5915], ["C", 0.9975, 0.8317, 0.5908], ["C", 0.9988, 0.3328, 0.5934], ["Si", 0.1656, 0.6661, 0.5494], ["Si", 0.3326, 0.9994, 0.5496], ["Si", 0.1662, 0.1667, 0.5497], ["Si", 0.3338, 0.4993, 0.5494], ["Si", 0.4994, 0.8334, 0.5487], ["Si", 0.4993, 0.3326, 0.5495], ["Si", 0.6657, 0.6651, 0.5492], ["Si", 0.8326, 1.0, 0.5491], ["Si", 0.6663, 0.1661, 0.5492], ["Si", 0.8331, 0.4991, 0.5496], ["Si", 0.9999, 0.8331, 0.5491], ["Si", 0.9998, 0.3334, 0.5505], ["C", 0.1667, 0.5, 0.5354], ["C", 0.3333, 0.8333, 0.5354], ["C", 0.1667, 1.0, 0.5354], ["C", 0.3333, 0.3333, 0.5354], ["C", 0.5, 0.6667, 0.5354], ["C", 0.5, 0.1667, 0.5354], ["C", 0.6667, 0.5, 0.5354], ["C", 0.8333, 0.8333, 0.5354], ["C", 0.6667, 1.0, 0.5354], ["C", 0.8333, 0.3333, 0.5354], ["C", 0.0, 0.6667, 0.5354], ["C", 0.0, 0.1667, 0.5354], ["Si", 0.1667, 0.5, 0.4936], ["Si", 0.3333, 0.8333, 0.4936], ["Si", 0.1667, 1.0, 0.4936], ["Si", 0.3333, 0.3333, 0.4936], ["Si", 0.5, 0.6667, 0.4936], ["Si", 0.5, 0.1667, 0.4936], ["Si", 0.6667, 0.5, 0.4936], ["Si", 0.8333, 0.8333, 0.4936], ["Si", 0.6667, 1.0, 0.4936], ["Si", 0.8333, 0.3333, 0.4936], ["Si", 0.0, 0.6667, 0.4936], ["Si", 0.0, 0.1667, 0.4936], ["C", 0.1667, 0.6667, 0.4797], ["C", 0.3333, 0.0, 0.4797], ["C", 0.1667, 0.1667, 0.4797], ["C", 0.3333, 0.5, 0.4797], ["C", 0.5, 0.8333, 0.4797], ["C", 0.5, 0.3333, 0.4797], ["C", 0.6667, 0.6667, 0.4797], ["C", 0.8333, 0.0, 0.4797], ["C", 0.6667, 0.1667, 0.4797], ["C", 0.8333, 0.5, 0.4797], ["C", 0.0, 0.8333, 0.4797], ["C", 0.0, 0.3333, 0.4797], ["Si", 0.1667, 0.6667, 0.4381], ["Si", 0.3333, 0.0, 0.4381], ["Si", 0.1667, 0.1667, 0.4381], ["Si", 0.3333, 0.5, 0.4381], ["Si", 0.5, 0.8333, 0.4381], ["Si", 0.5, 0.3333, 0.4381], ["Si", 0.6667, 0.6667, 0.4381], ["Si", 0.8333, 0.0, 0.4381], ["Si", 0.6667, 0.1667, 0.4381], ["Si", 0.8333, 0.5, 0.4381], ["Si", 0.0, 0.8333, 0.4381], ["Si", 0.0, 0.3333, 0.4381], ["C", 1.0, 0.5, 0.4243], ["C", 0.1667, 0.8333, 0.4243], ["C", 0.0, 0.0, 0.4243], ["C", 0.1667, 0.3333, 0.4243], ["C", 0.3333, 0.6667, 0.4243], ["C", 0.3333, 0.1667, 0.4243], ["C", 0.5, 0.5, 0.4243], ["C", 0.6667, 0.8333, 0.4243], ["C", 0.5, 1.0, 0.4243], ["C", 0.6667, 0.3333, 0.4243], ["C", 0.8333, 0.6667, 0.4243], ["C", 0.8333, 0.1667, 0.4243], ["Si", 1.0, 0.5, 0.3825], ["Si", 0.1667, 0.8333, 0.3825], ["Si", 0.0, 0.0, 0.3825], ["Si", 0.1667, 0.3333, 0.3825], ["Si", 0.3333, 0.6667, 0.3825], ["Si", 0.3333, 0.1667, 0.3825], ["Si", 0.5, 0.5, 0.3825], ["Si", 0.6667, 0.8333, 0.3825], ["Si", 0.5, 1.0, 0.3825], ["Si", 0.6667, 0.3333, 0.3825], ["Si", 0.8333, 0.6667, 0.3825], ["Si", 0.8333, 0.1667, 0.3825], ["C", 0.1667, 0.6667, 0.3686], ["C", 0.3333, 0.0, 0.3686], ["C", 0.1667, 0.1667, 0.3686], ["C", 0.3333, 0.5, 0.3686], ["C", 0.5, 0.8333, 0.3686], ["C", 0.5, 0.3333, 0.3686], ["C", 0.6667, 0.6667, 0.3686], ["C", 0.8333, 0.0, 0.3686], ["C", 0.6667, 0.1667, 0.3686], ["C", 0.8333, 0.5, 0.3686], ["C", 0.0, 0.8333, 0.3686], ["C", 0.0, 0.3333, 0.3686], ["H", 0.1667, 0.6667, 0.345], ["H", 0.3333, 0.0, 0.345], ["H", 0.1667, 0.1667, 0.345], ["H", 0.3333, 0.5, 0.345], ["H", 0.5, 0.8333, 0.345], ["H", 0.5, 0.3333, 0.345], ["H", 0.6667, 0.6667, 0.345], ["H", 0.8333, 0.0, 0.345], ["H", 0.6667, 0.1667, 0.345], ["H", 0.8333, 0.5, 0.345], ["H", 0.0, 0.8333, 0.345], ["H", 0.0, 0.3333, 0.345], ["Si", 0.0037, 0.5012, 0.9988], ["Si", 0.1706, 0.8317, 0.9979], ["Si", 0.0018, 0.0013, 0.0072], ["Si", 0.1666, 0.3346, 0.0001], ["Si", 0.3422, 0.6723, 0.001], ["Si", 0.3362, 0.1685, 0.9988], ["Si", 0.5002, 0.5011, 0.999], ["Si", 0.6693, 0.8369, 0.0005], ["Si", 0.5047, 0.0041, 0.9991], ["Si", 0.668, 0.3357, 0.9986], ["Si", 0.8307, 0.6669, 0.9994], ["Si", 0.8361, 0.173, 0.9989], ["C", 0.1705, 0.6681, 0.0137], ["C", 0.3348, 0.0013, 0.0124], ["C", 0.1699, 0.168, 0.0137], ["C", 0.3342, 0.5009, 0.0138], ["C", 0.5051, 0.8394, 0.0146], ["C", 0.5013, 0.3341, 0.0133], ["C", 0.6669, 0.6688, 0.0139], ["C", 0.8365, 0.0049, 0.0137], ["C", 0.669, 0.1701, 0.0134], ["C", 0.8351, 0.502, 0.0128], ["C", 0.0022, 0.8333, 0.0126], ["C", 0.0017, 0.3345, 0.0139], ["Si", 0.1675, 0.6667, 0.0551], ["Si", 0.3341, 0.0, 0.0547], ["Si", 0.1678, 0.1673, 0.0562], ["Si", 0.3333, 0.5004, 0.0553], ["Si", 0.5005, 0.8343, 0.0557], ["Si", 0.5006, 0.3332, 0.055], ["Si", 0.6657, 0.6661, 0.0553], ["Si", 0.8333, 0.0011, 0.0561], ["Si", 0.667, 0.1678, 0.055], ["Si", 0.833, 0.4996, 0.0548], ["Si", 0.0004, 0.8325, 0.0558], ["Si", 0.0002, 0.3341, 0.0553], ["C", 0.1667, 0.5, 0.0693], ["C", 0.3333, 0.8333, 0.0693], ["C", 0.1667, 1.0, 0.0693], ["C", 0.3333, 0.3333, 0.0693], ["C", 0.5, 0.6667, 0.0693], ["C", 0.5, 0.1667, 0.0693], ["C", 0.6667, 0.5, 0.0693], ["C", 0.8333, 0.8333, 0.0693], ["C", 0.6667, 1.0, 0.0693], ["C", 0.8333, 0.3333, 0.0693], ["C", 0.0, 0.6667, 0.0693], ["C", 0.0, 0.1667, 0.0693], ["Si", 0.1667, 0.5, 0.1111], ["Si", 0.3333, 0.8333, 0.1111], ["Si", 0.1667, 1.0, 0.1111], ["Si", 0.3333, 0.3333, 0.1111], ["Si", 0.5, 0.6667, 0.1111], ["Si", 0.5, 0.1667, 0.1111], ["Si", 0.6667, 0.5, 0.1111], ["Si", 0.8333, 0.8333, 0.1111], ["Si", 0.6667, 1.0, 0.1111], ["Si", 0.8333, 0.3333, 0.1111], ["Si", 0.0, 0.6667, 0.1111], ["Si", 0.0, 0.1667, 0.1111], ["C", 0.1667, 0.6667, 0.125], ["C", 0.3333, 0.0, 0.125], ["C", 0.1667, 0.1667, 0.125], ["C", 0.3333, 0.5, 0.125], ["C", 0.5, 0.8333, 0.125], ["C", 0.5, 0.3333, 0.125], ["C", 0.6667, 0.6667, 0.125], ["C", 0.8333, 0.0, 0.125], ["C", 0.6667, 0.1667, 0.125], ["C", 0.8333, 0.5, 0.125], ["C", 0.0, 0.8333, 0.125], ["C", 0.0, 0.3333, 0.125], ["Si", 0.1667, 0.6667, 0.1667], ["Si", 0.3333, 0.0, 0.1667], ["Si", 0.1667, 0.1667, 0.1667], ["Si", 0.3333, 0.5, 0.1667], ["Si", 0.5, 0.8333, 0.1667], ["Si", 0.5, 0.3333, 0.1667], ["Si", 0.6667, 0.6667, 0.1667], ["Si", 0.8333, 0.0, 0.1667], ["Si", 0.6667, 0.1667, 0.1667], ["Si", 0.8333, 0.5, 0.1667], ["Si", 0.0, 0.8333, 0.1667], ["Si", 0.0, 0.3333, 0.1667], ["C", 1.0, 0.5, 0.1805], ["C", 0.1667, 0.8333, 0.1805], ["C", 0.0, 0.0, 0.1805], ["C", 0.1667, 0.3333, 0.1805], ["C", 0.3333, 0.6667, 0.1805], ["C", 0.3333, 0.1667, 0.1805], ["C", 0.5, 0.5, 0.1805], ["C", 0.6667, 0.8333, 0.1805], ["C", 0.5, 1.0, 0.1805], ["C", 0.6667, 0.3333, 0.1805], ["C", 0.8333, 0.6667, 0.1805], ["C", 0.8333, 0.1667, 0.1805], ["Si", 1.0, 0.5, 0.2223], ["Si", 0.1667, 0.8333, 0.2223], ["Si", 0.0, 0.0, 0.2223], ["Si", 0.1667, 0.3333, 0.2223], ["Si", 0.3333, 0.6667, 0.2223], ["Si", 0.3333, 0.1667, 0.2223], ["Si", 0.5, 0.5, 0.2223], ["Si", 0.6667, 0.8333, 0.2223], ["Si", 0.5, 1.0, 0.2223], ["Si", 0.6667, 0.3333, 0.2223], ["Si", 0.8333, 0.6667, 0.2223], ["Si", 0.8333, 0.1667, 0.2223], ["C", 0.1667, 0.6667, 0.2362], ["C", 0.3333, 0.0, 0.2362], ["C", 0.1667, 0.1667, 0.2362], ["C", 0.3333, 0.5, 0.2362], ["C", 0.5, 0.8333, 0.2362], ["C", 0.5, 0.3333, 0.2362], ["C", 0.6667, 0.6667, 0.2362], ["C", 0.8333, 0.0, 0.2362], ["C", 0.6667, 0.1667, 0.2362], ["C", 0.8333, 0.5, 0.2362], ["C", 0.0, 0.8333, 0.2362], ["C", 0.0, 0.3333, 0.2362], ["H", 0.1667, 0.6667, 0.2598], ["H", 0.3333, 0.0, 0.2598], ["H", 0.1667, 0.1667, 0.2598], ["H", 0.3333, 0.5, 0.2598], ["H", 0.5, 0.8333, 0.2598], ["H", 0.5, 0.3333, 0.2598], ["H", 0.6667, 0.6667, 0.2598], ["H", 0.8333, 0.0, 0.2598], ["H", 0.6667, 0.1667, 0.2598], ["H", 0.8333, 0.5, 0.2598], ["H", 0.0, 0.8333, 0.2598], ["H", 0.0, 0.3333, 0.2598], ["Zr", 0.2514, 0.8612, 0.8833], ["Zr", 0.1474, 0.4424, 0.8807], ["O", 0.6473, 0.3156, 0.6409], ["O", 0.9628, 0.1302, 0.8078], ["Zr", 0.1893, 0.6533, 0.9395], ["O", 0.4983, 0.4795, 0.644], ["O", 0.8908, 0.5388, 0.8508], ["O", 0.5349, 0.5369, 0.781], ["Zr", 0.8561, 0.3362, 0.9339], ["Zr", 0.3543, 0.5312, 0.6687], ["Zr", 0.4025, 0.2721, 0.8677], ["O", 0.787, 0.7292, 0.8702], ["Zr", 0.8259, 0.1228, 0.7297], ["Al", 0.7711, 0.4021, 0.8275], ["Zr", 0.4935, 0.8649, 0.727], ["N", 0.1274, 0.6278, 0.8945], ["N", 0.271, 0.1975, 0.7085], ["N", 0.327, 0.6449, 0.7513], ["Zr", 0.6332, 0.1428, 0.6748], ["O", 0.4771, 0.4423, 0.8351], ["O", 0.7803, 0.5336, 0.8023], ["O", 0.2965, 0.1493, 0.8287], ["O", 0.5433, 0.2675, 0.6934], ["O", 0.1943, 0.7641, 0.801], ["Al", 0.0068, 0.8929, 0.7323], ["O", 0.8256, 0.5134, 0.9128], ["N", 0.0099, 0.4956, 0.9613], ["N", 0.7344, 0.7574, 0.8105], ["O", 0.0575, 0.602, 0.712], ["N", 0.3929, 0.0898, 0.8901], ["O", 0.5001, 0.3568, 0.9121], ["O", 0.8252, 0.3007, 0.8052], ["Zr", 0.0315, 0.327, 0.7986], ["O", 0.699, 0.2351, 0.7476], ["O", 0.6254, 0.0198, 0.8269], ["N", 0.3706, 0.7095, 0.6939], ["N", 0.8151, 0.1538, 0.6439], ["N", 0.4969, 0.4938, 0.9617], ["N", 0.4455, 0.177, 0.7759], ["Zr", 0.8585, 0.4275, 0.7278], ["O", 0.1882, 0.429, 0.7017], ["Zr", 0.4016, 0.1352, 0.7288], ["Al", 0.4981, 0.3153, 0.6587], ["Al", 0.7301, 0.6344, 0.7805], ["N", 0.9759, 0.047, 0.7448], ["N", 0.698, 0.9873, 0.7637], ["O", 0.425, 0.9248, 0.7694], ["Zr", 0.1533, 0.0904, 0.6716], ["N", 0.4981, 0.9922, 0.6425], ["O", 0.3349, 0.6674, 0.6391], ["Zr", 0.5881, 0.0894, 0.8715], ["Zr", 0.6732, 0.5574, 0.9333], ["O", 0.5277, 0.703, 0.8555], ["O", 0.7894, 0.5454, 0.7022], ["Zr", 0.3239, 0.377, 0.9345], ["O", 0.608, 0.6943, 0.9163], ["N", 0.2574, 0.3489, 0.7704], ["O", 0.9915, 0.3367, 0.7505], ["O", 0.5164, 0.5549, 0.7209], ["Zr", 0.1448, 0.2509, 0.7321], ["Zr", 0.9571, 0.661, 0.6714], ["Al", 0.6661, 0.7827, 0.8819], ["Zr", 0.5528, 0.8552, 0.9324], ["O", 0.0269, 0.9002, 0.8054], ["N", 0.8319, 0.7382, 0.7491], ["O", 0.0494, 0.802, 0.8704], ["O", 0.7689, 0.7854, 0.6913], ["O", 0.8365, 0.6688, 0.6401], ["N", 0.6422, 0.9403, 0.8908], ["O", 0.9639, 0.3158, 0.8992], ["Zr", 0.3345, 0.8454, 0.666], ["O", 0.1684, 0.8148, 0.9624], ["O", 0.3369, 0.1736, 0.962], ["N", 0.84, 0.2947, 0.6972], ["N", 0.1872, 0.3504, 0.6454], ["N", 0.4206, 0.983, 0.7038], ["O", 0.8347, 0.1833, 0.9631], ["Zr", 0.2319, 0.9614, 0.7926], ["O", 0.9841, 0.9936, 0.6402], ["O", 0.6158, 0.2743, 0.8476], ["O", 0.439, 0.713, 0.8077], ["O", 0.661, 0.1949, 0.9112], ["Al", 0.953, 0.6127, 0.8856], ["N", 0.9963, 0.5142, 0.6461], ["Zr", 0.481, 0.1567, 0.9333], ["O", 0.9879, 0.1405, 0.6905], ["Al", 0.4099, 0.5292, 0.7534], ["O", 0.3659, 0.6918, 0.9651], ["O", 0.1841, 0.9577, 0.7497], ["O", 0.2779, 0.525, 0.9185], ["Al", 0.5407, 0.6246, 0.8212], ["O", 0.059, 0.8822, 0.694], ["Al", 0.7096, 0.6482, 0.7166], ["Zr", 0.7956, 0.947, 0.6676], ["O", 0.3897, 0.8877, 0.8527], ["O", 0.1544, 0.8221, 0.6421], ["Al", 0.3278, 0.7419, 0.7838], ["O", 0.1693, 0.3178, 0.9645], ["N", 0.6752, 0.9915, 0.6991], ["O", 0.6651, 0.3339, 0.9615], ["O", 0.8203, 0.6691, 0.9638], ["Al", 0.5073, 0.8372, 0.8373], ["Zr", 0.857, 0.9474, 0.7845], ["Zr", 0.8949, 0.7325, 0.8345], ["O", 0.2555, 0.312, 0.8866], ["Al", 0.2139, 0.5926, 0.7184], ["O", 0.3643, 0.8497, 0.9186], ["Zr", 0.9901, 0.3267, 0.6639], ["Zr", 0.6239, 0.111, 0.7854], ["N", 0.3286, 0.1638, 0.6442], ["Zr", 0.3916, 0.3095, 0.7977], ["O", 0.6499, 0.8182, 0.6387], ["O", 0.5123, 0.0138, 0.9625], ["O", 0.6795, 0.8607, 0.9653], ["O", 0.1311, 0.4288, 0.8351]]}, "definitions": "The barrier for holes is the channel's valence edge less the insulator's, and that for electrons is the insulator's conduction edge less the channel's. By our own rule, the glass's valence edge passes over one filled level for every 20 anions, which in oxides usually puts it 0.2 to 0.7 eV under the highest, and with nitrogen can put it further. Its conduction edge passes over up to as many empty levels that are spread over fewer than ten atoms.", "run_times": ["r²SCAN and HSE06 on the channel's crystal (8 atoms): 8 s on 16 vCPUs (Intel Xeon).", "melt, quench and vibrations of the glass with PET-MAD, 6 runs (107 atoms): 2,215 to 2,311 s each on 4 vCPUs (AMD EPYC).", "r²SCAN relaxation of the glass in the DFT code, 6 runs (107 atoms): 127 to 222 s each on 16 vCPUs (AMD EPYC, Intel Xeon).", "levels of the glass in the DFT code, once with HSE06 and twice with dielectric-dependent PBE0, 6 runs (107 atoms): 188 to 457 s each on 16 vCPUs (AMD EPYC, Intel Xeon).", "melt and quench of the insulator on the channel with PET-MAD, 10 runs (283 atoms): 1,359 to 3,996 s each on 16 vCPUs (AMD EPYC).", "r²SCAN relaxation of the stack in the DFT code, 10 runs (379 atoms): 207 to 467 s each on 16 vCPUs (AMD EPYC, Intel Xeon)."]}